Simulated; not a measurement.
{"formula": "NaCuZr2F11", "space_group": "P-1", "property": "dielectric response", "method": {"name": "r²SCAN finite displacements for the vibrations and the Born charges, by forces and Berry phases, and HSE06 perturbation theory for the electronic permittivity, at 0 K, in its magnetic order", "program": "dft", "known_error": "In our tests of this method on magnetic insulators in which HSE06 gave a value, most of them with a U, the electronic permittivity was typically 5% from the measured one (12 crystals, whose mean errors reached 10%), and the static one typically 7% (15, many measured at room temperature, whose mean errors reached 21%)."}, "notes": ["Perturbation theory here doesn't take r²SCAN with spin, so the electronic permittivity is HSE06's, on the same structure.", "The indices and the reflectance, at normal incidence, hold well below the gap and above the vibrations, and the polarisability is by Clausius and Mossotti's relation. A single permittivity is a mean over directions, and the single index and the reflectance follow from the mean electronic permittivity. The principal indices are listed lowest first, and the birefringence is their spread.", "Tensors have x along a and y in the plane of a and b, and a Born tensor is that of the atom at its site's listed position, with a row for each direction of the field. An element's sites are numbered in the structure's order.", "The listed frequencies are harmonic, at Γ and transverse, with each degenerate set given once. Stability away from Γ wasn't calculated.", "The remaining notes are on the crystal's structure and ground state.", "r²SCAN can choose the wrong magnetic order, or give one to a crystal that really has none."], "caution": "The crystal's structure or ground state is in some doubt; see the notes after the results.", "values": {"static_permittivity": 7.85, "electronic_permittivity": 2.17, "ionic_permittivity": 5.68, "refractive_index": 1.47, "principal_refractive_indices": [1.466, 1.474, 1.484], "birefringence": 0.018, "reflectance_below_the_gap": 0.037, "electronic_polarisability_Å3_per_formula_unit": 14.1, "static_permittivity_tensor": [[6.17, 0.4, -1.3], [0.4, 6.86, 2.28], [-1.3, 2.28, 10.5]], "electronic_permittivity_tensor": [[2.19, 0.01, -0.01], [0.01, 2.15, -0.01], [-0.01, -0.01, 2.18]], "born_charges_e": [{"site": "Na", "mean": 1.17, "tensor": [[1.2, -0.04, -0.01], [0.08, 1.22, -0.11], [0.03, -0.08, 1.07]]}, {"site": "Cu", "mean": 2.32, "tensor": [[2.53, -0.07, 0.1], [0.12, 2.3, -0.25], [-0.08, -0.28, 2.14]]}, {"site": "Zr", "mean": 4.7, "tensor": [[4.68, 0.07, -0.16], [-0.15, 4.46, 0.14], [-0.06, 0.12, 4.96]]}, {"site": "F1", "mean": -1.27, "tensor": [[-0.82, 0.18, 0.65], [0.23, -0.83, -0.68], [0.68, -0.61, -2.17]]}, {"site": "F2", "mean": -1.16, "tensor": [[-0.91, -0.51, -0.09], [-0.51, -1.72, -0.35], [-0.07, -0.3, -0.85]]}, {"site": "F3", "mean": -1.21, "tensor": [[-1.61, 0.67, -0.6], [0.67, -1.07, 0.4], [-0.6, 0.41, -0.97]]}, {"site": "F4", "mean": -1.17, "tensor": [[-1.34, -0.65, 0.52], [-0.63, -1.22, 0.41], [0.5, 0.39, -0.94]]}, {"site": "F5", "mean": -1.09, "tensor": [[-1.5, 0.42, -0.42], [0.43, -0.84, 0.23], [-0.45, 0.23, -0.94]]}, {"site": "F6", "mean": -1.17, "tensor": [[-0.77, -0.04, 0.39], [-0.03, -0.96, -0.31], [0.36, -0.37, -1.78]]}], "infrared_active_frequencies_cm-1": [48, 71, 98, 114, 130, 133, 152, 165, 198, 213, 224, 235, 248, 266, 296, 312, 345, 378, 418, 462, 483, 510, 554, 632], "permittivity_that_each_adds": [0.61, 0.58, 0.15, 0.22, 0.0, 0.26, 0.71, 0.54, 0.12, 0.3, 0.48, 0.11, 0.16, 0.05, 0.04, 0.05, 0.04, 0.11, 0.26, 0.2, 0.24, 0.25, 0.19, 0.02], "other_optical_frequencies_cm-1": [55, 82, 98, 132, 149, 173, 193, 210, 221, 251, 275, 324, 383, 414, 467, 504, 588, 615], "highest_polar_longitudinal_frequency_cm-1": 684}, "structure": {"cell": {"a": 5.426, "b": 5.776, "c": 7.657, "alpha": 110.5, "beta": 96.31, "gamma": 106.27}, "sites": [["Na", "1a", 0, 0, 0], ["Cu", "1g", 0, 0.5, 0.5], ["Zr", "2i", 0.4853, 0.2679, 0.7636], ["F", "1f", 0.5, 0, 0.5], ["F", "2i", 0.1997, 0.9326, 0.7226], ["F", "2i", 0.2013, 0.3802, 0.6512], ["F", "2i", 0.2542, 0.5098, 0.3481], ["F", "2i", 0.2247, 0.8011, 0.1145], ["F", "2i", 0.3612, 0.3316, 0.0294]], "relaxed_in": "r²SCAN", "starting_structure": "a calculated one from the Materials Project"}, "ground_state": {"method": "r²SCAN", "program": "dft", "energy_above_hull_meV_per_atom": 13, "magnetic_order": "ferromagnetic", "kind_of_order_is_decided_in_this_method": false}, "notes_on_the_results": {"notes": ["Of the 5.68 that the ions add to the mean permittivity, 0.71 comes from the vibration at 152 cm⁻¹ (kinetic energy 71% F, 16% Cu and 12% Zr), 0.61 from that at 48 cm⁻¹ (95% F) and 0.58 from that at 71 cm⁻¹ (68% Na and 24% F). The polar vibrations' mean frequency, weighted by what each adds and taken over inverse squares, is 106 cm⁻¹.", "The lowest optical vibration's kinetic energy is 95% F, and the highest one's 95% F.", "The structure's symmetry forbids piezoelectricity.", "For comparison, the crystal was relaxed again and calculated wholly in PBEsol, with a U of 7 eV on Cu. Its volume there is 1.3% larger. Its gap on the k-mesh is then 3.66 eV. That gives a mean electronic permittivity of 2.37 and a static one of 9.09, with the lowest vibration at 41 cm⁻¹. That relaxation, and any run in PBEsol with phonons or Berry phases, count in this record's times, but not in its values.", "The remaining notes are on the crystal's structure and ground state.", "The magnetic order is undecided, since the lowest states are too close to rank with confidence.", "Without a U, the gap in r²SCAN of a compound with moments on an open d shell can be several times too narrow."]}, "run_times": {"this_property": ["r²SCAN finite-difference Γ-point phonons with their ground state (15 atoms, 75 k-points, spin-polarised): 5.1 min on 16 vCPUs (AMD EPYC).", "r²SCAN single point with Berry-phase polarisation, 46 runs (15 atoms, 120 k-points, spin-polarised): 13 to 23 s each on 16 vCPUs (AMD EPYC), summing to 15 min.", "HSE06 single point (15 atoms, 24 k-points, spin-polarised): 24 s on 16 vCPUs (AMD EPYC).", "HSE06 DFPT permittivity and Born charges with their ground state (15 atoms, 24 k-points, further k-points of its own for the field's response, spin-polarised): 3.7 min on 32 vCPUs (AMD EPYC).", "PBEsol+U single point, 4 runs (15 atoms, spin-polarised): from 10 s (36 k-points, light settings) to 20 s (60 k-points) on 4 vCPUs (AMD EPYC), summing to 59 s.", "PBEsol+U single point (15 atoms, 210 k-points, spin-polarised): 18 s on 16 vCPUs (AMD EPYC).", "PBEsol+U search for the lowest filling of the orbitals, 2 runs (15 atoms, 18 k-points, spin-polarised, light settings): 9 to 17 s each on 4 vCPUs (AMD EPYC).", "PBEsol+U relaxation (15 atoms, 60 k-points, spin-polarised, 8 steps): 20 s on 16 vCPUs (AMD EPYC).", "PBEsol+U single point with band energies, 2 runs (15 atoms, 210 k-points, spin-polarised): 21 s (bands at 68 k-points) and 25 s (bands at 187 k-points) on 16 vCPUs (AMD EPYC).", "PBEsol+U DFPT Γ-point phonons, permittivity and Born charges with their ground state (15 atoms, 48 k-points, further k-points of its own for the field's response, spin-polarised): 59 s on 16 vCPUs (AMD EPYC).", "Together these used 8.1 vCPU-hours."]}}